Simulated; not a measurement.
{"formula": "C13H13N3O5", "space_group": "P-1", "property": "electric field gradients and quadrupole couplings", "method": {"name": "r²SCAN+rVV10", "program": "dft", "known_error": "In our tests on 74 crystals, 83 quadrupole couplings of various elements lay typically 10% from the measured ones, and within 25% four times in five, though small ones can be far off."}, "notes": ["The gradients are for atoms at rest. Vzz is the tensor's principal value of largest size. A coupling is the size of eQVzz/h, for the isotope's tabulated quadrupole moment Q (Stone, IAEA, INDC(NDS)-0833, 2021). A site's number counts its element's sites in the structure's order.", "Our tests had no ²H, and no ¹⁴N in a molecule. Where water or a CH₃, NH₃ or NH₄ group turns, a measured coupling is an average, and can be far smaller."], "caution": "Some of these results are doubtful; see the notes after them.", "values": {"sites": {"C1": {"Vzz_1e21_V_per_m2": -3.76, "asymmetry": 0.41}, "C2": {"Vzz_1e21_V_per_m2": 2.17, "asymmetry": 0.36}, "C3": {"Vzz_1e21_V_per_m2": 2.18, "asymmetry": 0.29}, "C4": {"Vzz_1e21_V_per_m2": 3.5, "asymmetry": 0.2}, "C5": {"Vzz_1e21_V_per_m2": 3.22, "asymmetry": 0.21}, "C6": {"Vzz_1e21_V_per_m2": -2.08, "asymmetry": 0.32}, "C7": {"Vzz_1e21_V_per_m2": 5.03, "asymmetry": 0.03}, "C8": {"Vzz_1e21_V_per_m2": -1.9, "asymmetry": 0.84}, "C9": {"Vzz_1e21_V_per_m2": -3.31, "asymmetry": 0.09}, "C10": {"Vzz_1e21_V_per_m2": 2.86, "asymmetry": 0.2}, "C11": {"Vzz_1e21_V_per_m2": 2.26, "asymmetry": 0.37}, "C12": {"Vzz_1e21_V_per_m2": 2.81, "asymmetry": 0.28}, "C13": {"Vzz_1e21_V_per_m2": -2.97, "asymmetry": 0.68}, "H1": {"Vzz_1e21_V_per_m2": 2.56, "asymmetry": 0.15, "isotope": "2H", "quadrupole_coupling_size_MHz": 0.177, "highest_NQR_line_MHz": 0.139}, "H2": {"Vzz_1e21_V_per_m2": 3.26, "asymmetry": 0.14, "isotope": "2H", "quadrupole_coupling_size_MHz": 0.226, "highest_NQR_line_MHz": 0.177}, "H3": {"Vzz_1e21_V_per_m2": 2.84, "asymmetry": 0.07, "isotope": "2H", "quadrupole_coupling_size_MHz": 0.197, "highest_NQR_line_MHz": 0.151}, "H4": {"Vzz_1e21_V_per_m2": 3.76, "asymmetry": 0.12, "isotope": "2H", "quadrupole_coupling_size_MHz": 0.26, "highest_NQR_line_MHz": 0.203}, "H5": {"Vzz_1e21_V_per_m2": 2.84, "asymmetry": 0.08, "isotope": "2H", "quadrupole_coupling_size_MHz": 0.196, "highest_NQR_line_MHz": 0.151}, "H6": {"Vzz_1e21_V_per_m2": 2.8, "asymmetry": 0.04, "isotope": "2H", "quadrupole_coupling_size_MHz": 0.193, "highest_NQR_line_MHz": 0.147}, "H7": {"Vzz_1e21_V_per_m2": 2.87, "asymmetry": 0.05, "isotope": "2H", "quadrupole_coupling_size_MHz": 0.198, "highest_NQR_line_MHz": 0.151}, "H8": {"Vzz_1e21_V_per_m2": 2.65, "asymmetry": 0.08, "isotope": "2H", "quadrupole_coupling_size_MHz": 0.183, "highest_NQR_line_MHz": 0.141}, "H9": {"Vzz_1e21_V_per_m2": 2.77, "asymmetry": 0.11, "isotope": "2H", "quadrupole_coupling_size_MHz": 0.191, "highest_NQR_line_MHz": 0.149}, "H10": {"Vzz_1e21_V_per_m2": 2.85, "asymmetry": 0.05, "isotope": "2H", "quadrupole_coupling_size_MHz": 0.197, "highest_NQR_line_MHz": 0.15}, "H11": {"Vzz_1e21_V_per_m2": 2.85, "asymmetry": 0.07, "isotope": "2H", "quadrupole_coupling_size_MHz": 0.197, "highest_NQR_line_MHz": 0.151}, "H12": {"Vzz_1e21_V_per_m2": 2.91, "asymmetry": 0.04, "isotope": "2H", "quadrupole_coupling_size_MHz": 0.201, "highest_NQR_line_MHz": 0.153}, "H13": {"Vzz_1e21_V_per_m2": 2.68, "asymmetry": 0.09, "isotope": "2H", "quadrupole_coupling_size_MHz": 0.185, "highest_NQR_line_MHz": 0.143}, "O1": {"Vzz_1e21_V_per_m2": -14.2, "asymmetry": 0.72, "isotope": "17O", "quadrupole_coupling_size_MHz": 8.79, "highest_NQR_line_MHz": 2.43}, "O2": {"Vzz_1e21_V_per_m2": 13.8, "asymmetry": 0.38, "isotope": "17O", "quadrupole_coupling_size_MHz": 8.56, "highest_NQR_line_MHz": 2.5}, "O3": {"Vzz_1e21_V_per_m2": 17.2, "asymmetry": 0.66, "isotope": "17O", "quadrupole_coupling_size_MHz": 10.6, "highest_NQR_line_MHz": 2.98}, "O4": {"Vzz_1e21_V_per_m2": -22.0, "asymmetry": 0.71, "isotope": "17O", "quadrupole_coupling_size_MHz": 13.6, "highest_NQR_line_MHz": 3.77}, "O5": {"Vzz_1e21_V_per_m2": -22.2, "asymmetry": 0.69, "isotope": "17O", "quadrupole_coupling_size_MHz": 13.7, "highest_NQR_line_MHz": 3.82}, "N1": {"Vzz_1e21_V_per_m2": -9.98, "asymmetry": 0.29, "Vzz_axis": "at 62° to its shortest bond (to N)", "isotope": "14N", "quadrupole_coupling_size_MHz": 4.93, "highest_NQR_line_MHz": 4.06}, "N2": {"Vzz_1e21_V_per_m2": -10.4, "asymmetry": 0.09, "Vzz_axis": "at 61° to its shortest bond (to N)", "isotope": "14N", "quadrupole_coupling_size_MHz": 5.16, "highest_NQR_line_MHz": 3.98}, "N3": {"Vzz_1e21_V_per_m2": -2.36, "asymmetry": 0.14, "Vzz_axis": "at 61° to its shortest bond (to O)", "isotope": "14N", "quadrupole_coupling_size_MHz": 1.17, "highest_NQR_line_MHz": 0.915}}}, "structure": {"cell": {"a": 7.018, "b": 8.448, "c": 11, "alpha": 75.68, "beta": 87.18, "gamma": 82.87}, "sites": [["C", "2i", 0.1034, 0.0058, 0.287], ["C", "2i", 0.1153, 0.0404, 0.1551], ["C", "2i", 0.1382, 0.1254, 0.3492], ["C", "2i", 0.1594, 0.1913, 0.0872], ["C", "2i", 0.179, 0.2778, 0.2804], ["C", "2i", 0.1904, 0.3133, 0.1487], ["C", "2i", 0.2878, 0.5844, 0.5887], ["C", "2i", 0.298, 0.6498, 0.9059], ["C", "2i", 0.3057, 0.6818, 0.7727], ["C", "2i", 0.3357, 0.7728, 0.9636], ["C", "2i", 0.3453, 0.8347, 0.7009], ["C", "2i", 0.373, 0.9251, 0.8928], ["C", "2i", 0.3775, 0.9533, 0.7627], ["H", "2i", 0.0333, 0.7879, 0.3007], ["H", "2i", 0.0912, 0.6155, 0.1696], ["H", "2i", 0.0849, 0.9477, 0.1083], ["H", "2i", 0.1201, 0.3875, 0.783], ["H", "2i", 0.1307, 0.0973, 0.4508], ["H", "2i", 0.1643, 0.2204, 0.9857], ["H", "2i", 0.2048, 0.3718, 0.3272], ["H", "2i", 0.179, 0.6819, 0.5433], ["H", "2i", 0.2652, 0.4676, 0.57], ["H", "2i", 0.3395, 0.7455, 0.065], ["H", "2i", 0.3548, 0.8625, 0.5997], ["H", "2i", 0.3985, 1.0228, 0.935], ["H", "2i", 0.4302, 0.616, 0.5548], ["O", "2i", 0.0123, 0.3229, 0.7913], ["O", "2i", 0.0565, 0.8618, 0.3556], ["O", "2i", 0.2731, 0.5582, 0.7224], ["O", "2i", 0.4115, 0.1412, 0.5735], ["O", "2i", 0.4651, 0.2128, 0.7437], ["N", "2i", 0.2277, 0.4707, 0.0862], ["N", "2i", 0.2591, 0.4929, 0.9687], ["N", "2i", 0.421, 0.1128, 0.6886]], "relaxed_in": "r²SCAN+rVV10", "starting_structure": "a measured one from the Crystallography Open Database"}, "ground_state": {"method": "r²SCAN+rVV10", "program": "dft", "energy_above_hull_meV_per_atom": 358, "magnetic_order": "none"}, "notes_on_the_results": {"notes": ["By Löwdin's projections, N1's p orbital along the axis of Vzz holds 1.53 electrons, and the two across it 1.08 each on average; N2's p orbital along the axis of Vzz holds 1.55 electrons, and the two across it 1.08 each on average; N3's p orbital along the axis of Vzz holds 1.13 electrons, and the two across it 1.06 each on average. These counts move charge from anions to cations, so they compare only between sites with like neighbours, and to about 0.03 electron. In our tests such counts followed large changes of a gradient, but not always those of about 10%.", "Where the asymmetry is near 1, Vzz's sign and axis say little.", "The remaining notes are on the crystal's structure and ground state.", "Its volume ends 6% smaller than in the measured structure from which it began. The calculation leaves out thermal and zero-point expansion.", "In our tests on crystals of molecules, so narrow a gap in r²SCAN+rVV10 was typically 25 to 40% narrower than HSE06's, which may itself be too narrow."]}, "run_times": {"this_property": ["r²SCAN+rVV10 single point with electric field gradients (68 atoms, 72 k-points): 48 s on 16 vCPUs (Intel Xeon).", "r²SCAN+rVV10 single point (68 atoms, 72 k-points): 32 s on 16 vCPUs (AMD EPYC).", "Together these used 21 vCPU-minutes."]}}